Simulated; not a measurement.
{"formula": "Ti3Ni20B6", "space_group": "Fm-3m", "property": "orbital make-up of the electronic states", "method": {"name": "r²SCAN, with Löwdin's projections of the states", "program": "our DFT code", "known_error": "In our tests on 61 crystals, our DFT code and VASP agreed within 0.05 eV on a centre and 1 point on a share nine times in ten, but another choice of orbitals often changes a share by 10 to 60% of itself, and typically moves a centre by 0.1 eV, or by 0.3 for an early metal's d and 0.7 for a metal's p."}, "notes": ["Our DFT code projects the states on free atoms' orbitals, made orthogonal by Löwdin's method, and our own script averages over energy, so counts and shares are approximate.", "A shell's centre is the mean energy of the middle 80% of its filled states, over all its element's atoms, and its marks are the means around their 10% and 90% points. Its count includes its share of the bonds, so a formally empty shell has one too.", "Energies are from the Fermi level, and states are counted down to −12 eV, or −17 for Ti 3d and B 2p. A shell may have gaps between its marks, so its centre is a mean and needn't be a level. Weight in a distant band can pull a mark far out, and the centre too.", "Densities of states are of both spins, and are converged to about 5%, except beside narrow peaks and in dips. Those at the Fermi level are averaged over about 0.1 eV, so beside a steep edge they take in its tail.", "The rest of the states lies in shells that aren't named, such as most elements' outer s, or in no orbital, as between the atoms. Most metals' empty p shells aren't projected on, so their neighbours' counts and shares take in part of that weight."], "values": {"filled_shells": {"Ti 3d": {"electrons_per_atom": 2.9, "centre_eV": -2.72, "lower_mark_eV": -5.2, "upper_mark_eV": -0.6}, "Ni 3d": {"electrons_per_atom": 8.8, "centre_eV": -2.35, "lower_mark_eV": -4.3, "upper_mark_eV": -0.7}, "B 2p": {"electrons_per_atom": 2.9, "centre_eV": -4.84, "lower_mark_eV": -6.7, "upper_mark_eV": -2.1}}, "states_at_the_fermi_level_per_eV_per_atom": 0.72, "mean_states_per_eV_per_atom_in_ranges_from_the_fermi_level": {"−1.5 to 0 eV": 1.37, "−0.3 to 0 eV": 0.59, "0 to 0.3 eV": 0.6, "0 to 1.5 eV": 0.53}, "shares_at_the_fermi_level_percent": {"Ni 3d": 65, "Ti 3d": 15, "B 2p": 9, "the rest": 11}, "states_at_the_fermi_level_per_eV_per_atom_of_its_element": {"Ti 3d": 1.02, "Ni 3d": 0.68, "B 2p": 0.31}}, "structure": {"cell": {"a": 10.429}, "sites": [["Ti", "4a", 0, 0, 0], ["Ti", "8c", 0.25, 0.25, 0.25], ["Ni", "32f", 0.3829, 0.3829, 0.3829], ["Ni", "48h", 0, 0.1709, 0.1709], ["B", "24e", 0.2681, 0, 0]], "relaxed_in": "r²SCAN", "starting_structure": "a calculated one from the Materials Project"}, "ground_state": {"method": "r²SCAN", "program": "our DFT code", "energy_above_hull_meV_per_atom": 0, "magnetic_order": "none"}, "notes_on_the_results": {"notes": ["Within 1.5 eV of the Fermi level the density of states, per eV and atom and averaged over about 0.1 eV, is highest (2.27) at −1.30 eV. It stays above half of that from −1.83 to −0.48 eV, which reaches beyond those 1.5 eV. Within 1.5 eV of the Fermi level it is lowest (0.22) at +0.95 eV."]}, "run_times": {"this_property": ["Our DFT code, r²SCAN single point with density of states (29 atoms, 6×6×6 k-mesh, 11×11×11 k-mesh for the density of states): 37 s on 16 vCPUs (AMD EPYC)."]}}